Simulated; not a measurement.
{"property": "capture of carriers at a defect's level", "host": "orthorhombic Si₂N₂O", "formula": "Si2N2O", "space_group": "Cmc2_1", "defect": "Cu on a site of Si", "symbol": "Cu_Si", "level": "(+1/0)", "series": ["Capture at the levels of Cu_Si in orthorhombic Si₂N₂O", "Capture at the (+1/0) level of Cu_Si in orthorhombic Si₂N₂O, alone and with a neighbouring defect", "Capture at the (+1/0) level of defects on a site of Si in orthorhombic Si₂N₂O", "Capture at the (+1/0) level of Cu on a cation's site, in several hosts"], "method": "Every value is calculated by DFT, and not measured, in our plane-wave PAW DFT code. Each is under its method's name: the screened hybrid HSE06; DD-r²SCAN, which is r²SCAN with a share of 1/ε∞ = 0.311 of unscreened exact exchange; the middle-range hybrid HISS; or plain r²SCAN, whose gap is too narrow. The cell has 160 sites, on r²SCAN's lattice, with one mean-value k-point and smooth cutoffs centred on 510 eV (HSE06 and HISS) and 540 eV (DD-r²SCAN and r²SCAN). Each charge's start came from a search of many sites, shapes and spins in r²SCAN and HSE06. HSE06 relaxed those starts. To find two states that a downhill path joins, one charge's structure is then given the other charge and relaxed. Each method relaxed both states at those spins, and followed each along the line through the minima, with closed shells kept unpolarised. Lower electronic states were searched for at both minima's structures, and not at the other points. The points take a looser SCF tolerance than the default, which moved a test's energy by under 0.2 meV. Where the carrier leaves its orbital on the defect, the difference of the two curves is extended as a straight line. Levels have Kumagai and Oba's correction (Phys. Rev. B 89, 195205), and count from that method's own band edges. The ions beyond the cell are added, as a second vibration that a point charge displaces, to the relaxation energies, Huang–Rhys factors, light, barriers and cross-sections. Cross-sections follow Alkauskas, Yan and Van de Walle (Phys. Rev. B 90, 075202), on each method's anharmonic curves. All take HSE06's electron–phonon coupling with the bands within 26 meV of the edge, uncorrected for the cell's charge, and a point charge's Sommerfeld factor at HSE06's harmonic mean mass. That analysis is by our own code. There is no spin–orbit coupling, dispersion term, vibrational entropy or narrowing of the gap by vibrations.", "lab_check": {"result": "This kind missed most of the marks that were set before it was compared with measurements. Only its levels passed. The figures are HSE06's, mostly for Si, Ge and GaN, and no gate oxide or silicon nitride was checked.", "levels": "Passed in HSE06 and DD-r²SCAN, and missed in the other two. 55 of 57 were found, and missed by 0.13 eV on average (10% of the gap), and by up to 0.67. DD-r²SCAN's missed by 0.13, HISS's by 0.18 and r²SCAN's by 0.28. Differences within a host missed by 0.14 eV, which is 90% of their mean size, though those over 0.2 eV had the right sign in 93% of pairs. The only three in oxides (Ga₂O₃ and ZnO) were all about 0.4 eV too shallow (34 to 71% of their depth). HSE06's gaps of GaN and AlN are 8% too narrow, and the other hybrids' 5 to 16% too wide. Oxides' gaps may be further off.", "relaxation_energies": "Missed. 20 were too large by 0.17 eV on average (53% of the measured mean), as an offset and not a factor, and the other hybrids' were larger still. In GaN about 0.07 eV of that comes from how the measured ones are defined. Changes within a host were good to 28%, and those over 0.1 eV had the right sign in 96% of pairs. Ten phonon energies were 37% too low, largely as they leave out the ions beyond the cell.", "light": "Missed. All 16 energies were too low, by 0.45 eV on average (17%; DD-r²SCAN's missed by 12% and HISS's by 11%) and by up to 1.3 in ZnO, though changes over 0.2 eV within a host all had the right sign. Ten widths in GaN were within 11% on average, but their order was unreliable.", "cross_sections": "Missed badly. 30 of 44 got a value. The 16 that release under three times their relaxation energy were off by a median factor of 10, and by up to 10⁵. The other 14 were off by a median factor of about 6,000, and by up to 10¹⁰ or more, nearly all too low, as were all 7 at attractive centres.", "barriers": "Missed. The cross-sections' own had a value for only 11, which missed by 0.02 eV on average, or as much as their size. Of the 16 classical barriers on the curves, 8 were under 0.1 eV, and the rest were 0.12 to 2.3 eV. So a high barrier or a small cross-section here doesn't show that the real capture is slow."}, "known_error": "A random sample, of 69 levels of 25 defects, was repeated in HSE06 in a cell about twice as large, at one k-point. In gaps over 2 eV the levels moved by 0.3% of the gap on average, the relaxation energies by 1.5% of their mean and the barriers by 5% of theirs. In narrower gaps those were 1.3%, 7% and 27%, the last mostly in a few cases. Cross-sections typically moved under twofold, but at worst by over 10⁵ (in Ge). By the later, fuller set of those repeats, about one in nine distances between the minima, and one in seven Huang–Rhys factors, moved by 10% or more. Searching 26 crossings in all coordinates changed their barriers by about 20% of their mean, and lowered 5 by over 0.1 eV. In a small cell, VASP's HSE06 repeated 172 sums of the two relaxation energies to 0.3% of their mean in the wider gaps, and to 0.5% in the narrower. In one more it ended in another electronic state, and was 55% higher. A barrier that rests on an extended curve is rough. Searching 47 defects again, with three times the random moves, found a state that was over 0.1 eV lower at 5 of their 154 stable charges (3%), all in oxides.", "definitions": "Q is the mass-weighted distance along the straight line from the higher charge's minimum (x = 0) to the lower's (x = 1). A charge's relaxation energy is its energy at the other's structure above its own minimum. Its phonon energy is from the cell's curvature along Q about that minimum, and its Huang–Rhys factor counts the phonons in its relaxation. A barrier on the curves is the least classical energy at which the two states meet, with the carrier at its band's edge. Tunnelling or a crossing off the line can make a real activation energy far lower, and a repulsive centre's field adds to it. Marcus's is (released − λ)²/4λ, for the mean relaxation energy λ, where the two are within twofold. A capture is inverted if it releases more than the final charge's relaxation energy. Light's energies are vertical ones, between the level and that band's edge. They're given where they lie in the gap and both charges keep the carrier on the defect, and don't show that it glows. A width is at half height, for a Gaussian. It takes one vibration along the line for all those in the cell, and so is narrower than they would give wherever soft and stiff ones both take part. A cross-section is for direct capture by many phonons alone, into one final structure, and is the coefficient over √(3kT/m), with the density-of-states mass. It leaves out capture through excited or hydrogen-like states, other vibrations, Auger capture and light, so a real one can be far larger. The carrier is taken to be in its band, though many oxides trap holes by themselves. A host's atom between the sites, with an empty site beside it, has sometimes just swung aside by about 1 Å, with its bonds whole. A small v is a vacancy.", "notes_with_values_in_HSE06_unless_they_name_another_method": ["Some of these results are doubtful; see the notes after them."], "band_gap_eV": {"HSE06": 6.6, "DD-r²SCAN": 8.05, "HISS": 7.43, "r²SCAN": 5.63}, "level_above_valence_band_eV": {"HSE06": 0.53, "DD-r²SCAN": 1.44, "HISS": 1.04, "r²SCAN": -0.12}, "distance_between_the_minima_u½Å": {"HSE06": 1.31, "DD-r²SCAN": 1.4, "HISS": 1.44, "r²SCAN": 1.12}, "longest_move_of_an_atom_Å": {"HSE06": 0.13, "DD-r²SCAN": 0.16, "HISS": 0.18, "r²SCAN": 0.1}, "part_of_each_relaxation_energy_from_ions_beyond_the_cell_eV": 0.24, "states": [{"charge": 1, "net_spin_μB": 4, "structure_in_HSE06": "One Cu lies on a 4-fold site of Si, with 1 O at 1.78 Å and 3 N at 1.85 to 1.97 Å.", "relaxation_is_a_rough_one_from_an_extended_curve_in": "r²SCAN", "relaxation_energy_eV": {"HSE06": 0.71, "DD-r²SCAN": 0.94, "HISS": 0.94, "r²SCAN": 0.42}, "phonon_energy_meV": {"HSE06": 49, "DD-r²SCAN": 53, "HISS": 52, "r²SCAN": 36}, "Huang_Rhys_factor": {"HSE06": 11.0, "DD-r²SCAN": 15.0, "HISS": 15.0, "r²SCAN": 6.9}}, {"charge": 0, "net_spin_μB": 3, "structure_in_HSE06": "One Cu lies on a 4-fold site of Si, with 1 O at 1.81 Å and 3 N at 1.87 to 1.89 Å.", "relaxation_energy_eV": {"HSE06": 0.76, "DD-r²SCAN": 1.0, "HISS": 1.0, "r²SCAN": 0.52}, "phonon_energy_meV": {"HSE06": 52, "DD-r²SCAN": 60, "HISS": 59, "r²SCAN": 43}, "Huang_Rhys_factor": {"HSE06": 12.0, "DD-r²SCAN": 14.0, "HISS": 15.0, "r²SCAN": 8.2}}], "electron_capture": {"reaction": "Cu_Si(+1) + e⁻ → Cu_Si(0)", "centre": "attractive", "energy_released_eV": {"HSE06": 6.07, "DD-r²SCAN": 6.6, "HISS": 6.39, "r²SCAN": 5.75}, "barrier_rests_on_an_extended_curve_in": "HSE06, DD-r²SCAN, HISS and r²SCAN", "barrier_on_the_curves_eV": {"HSE06": "over 2.5", "DD-r²SCAN": "over 2.5", "HISS": "over 2.5", "r²SCAN": "over 2.5"}, "Marcus's_barrier_eV": {"HSE06": "over 2.5", "DD-r²SCAN": "over 2.5", "HISS": "over 2.5", "r²SCAN": "over 2.5"}, "emitted_light_eV": {"HSE06": 5.31, "DD-r²SCAN": 5.6, "HISS": 5.39, "r²SCAN": 5.23}, "its_width_at_0_K_eV": {"HSE06": 0.55, "DD-r²SCAN": 0.63, "HISS": 0.63, "r²SCAN": 0.5}, "absorbed_light_that_frees_the_carrier_eV": {"DD-r²SCAN": 7.54, "HISS": 7.33}, "doubts_on_the_cross_section": "In HSE06 the capture releases over three times its relaxation energy, where one vibration gives far too little, and other routes usually take over. An attractive centre often captures much faster through its hydrogen-like states.", "direct_multiphonon_cross_section_at_300_K_cm²": {"HSE06": "under 1e-24", "DD-r²SCAN": "under 1e-24", "HISS": "under 1e-24", "r²SCAN": "under 1e-24"}, "in_HSE06": {"coupling_eV_per_u½Å": 0.044, "coupling_taken_at": "Cu_Si(0)", "Sommerfeld_factor_at_300_K": 18.0}}, "hole_capture": {"reaction": "Cu_Si(0) + h⁺ → Cu_Si(+1)", "centre": "neutral", "energy_released_eV": {"HSE06": 0.53, "DD-r²SCAN": 1.44, "HISS": 1.04, "r²SCAN": -0.12}, "barrier_rests_on_an_extended_curve_in": "DD-r²SCAN and HISS", "barrier_on_the_curves_eV": {"HSE06": 0.01, "DD-r²SCAN": 0.08, "HISS": 0.0}, "Marcus's_barrier_eV": {"HSE06": 0.01, "DD-r²SCAN": 0.06, "HISS": 0.0, "r²SCAN": 0.19}, "emitted_light_eV": {"DD-r²SCAN": 0.51, "HISS": 0.1}, "absorbed_light_that_frees_the_carrier_eV": {"HSE06": 1.28, "DD-r²SCAN": 2.45, "HISS": 2.04, "r²SCAN": 0.4}, "direct_multiphonon_cross_section_at_300_K_cm²": {"HSE06": 1.6e-15, "DD-r²SCAN": 6e-16, "HISS": 2.4e-15, "r²SCAN": 8.8e-19}, "its_range_among_the_hybrids_in_decades": 0.6, "in_HSE06": {"coupling_eV_per_u½Å": 0.018, "coupling_taken_at": "Cu_Si(+1)", "Sommerfeld_factor_at_300_K": 1.0, "coefficient_at_300_K_cm³_per_s": 1.3e-08, "cross_section_cm²": {"150 K": 2.5e-15, "450 K": 1.2e-15}, "its_activation_energy_near_300_K_eV": -0.02}}, "agreement_between_methods": {"the_level_lies": {"in the gap's lower half": "HSE06, DD-r²SCAN and HISS", "outside the gap": "r²SCAN"}, "the_lower_barrier_on_the_curves_is": {"the hole's": "HSE06, DD-r²SCAN, HISS and r²SCAN"}, "the_electron's_capture_is": {"inverted": "HSE06, DD-r²SCAN, HISS and r²SCAN"}, "the_hole's_capture_is": {"not inverted": "HSE06 and r²SCAN", "inverted": "DD-r²SCAN and HISS"}, "range_of_λ_among_the_hybrids_as_percent_of_its_mean": 26}, "atoms_in_HSE06": {"orbital_that_takes_the_carrier": "By Löwdin's projections at x = 0.5 and one k-point, which can make like atoms differ, it has 48% on N1 (mostly p), 17% on Cu1 (mostly d), 7% on O1 (mostly p) and 5% on N2 (mostly p), and 1% on the half of the atoms that is furthest from the defect.", "bonds_and_near_distances_that_change_most_Å_from_+1_to_0": ["N3–Cu1 1.969 → 1.892", "N1–Si3 1.759 → 1.685", "Si1–N1 1.761 → 1.690", "Si2–N2 1.752 → 1.713", "Si4–N2 1.738 → 1.708", "Si3–N4 1.717 → 1.745"], "columns": "atom | place at x = 0, in Å from the defect's middle | move to x = 1, in Å | moments at x = 0 and 1, in μB | Bader charges likewise", "nearest_atoms": ["Cu1 | 0.00 0.00 0.00 | -0.01 0.04 0.00 | 0.94 0.98 | 1.22 1.25", "O1 | 1.62 0.62 0.42 | 0.01 -0.02 0.13 | 0.22 0.16 | -1.40 -1.44", "N1 | -0.66 -0.20 -1.72 | 0.10 0.04 -0.05 | 0.72 0.24 | -1.60 -2.04", "N2 | -0.54 -1.61 0.81 | 0.03 0.02 -0.01 | 0.64 0.38 | -1.69 -1.92", "N3 | -1.14 1.36 0.85 | 0.05 -0.02 -0.01 | 0.75 0.76 | -1.60 -1.58", "Si1 | -0.16 -1.72 -2.45 | -0.01 0.05 0.03 | 0.04 0.02 | 3.24 3.24", "Si2 | -0.16 -1.66 2.51 | 0.01 0.01 -0.05 | 0.04 0.03 | 3.23 3.23", "Si3 | -1.51 1.16 -2.44 | 0.04 -0.06 0.02 | 0.05 0.02 | 3.23 3.24", "O2 | 1.41 -1.89 -2.13 | 0.00 -0.10 -0.03 | 0.02 0.00 | -1.68 -1.69", "Si4 | -1.50 -2.82 0.01 | 0.03 0.06 0.00 | 0.04 0.02 | 3.24 3.24", "N4 | -1.07 2.62 -1.65 | -0.02 0.00 -0.01 | 0.01 0.00 | -2.38 -2.39"]}, "curves_in_HSE06": {"columns": "x | Q in u½Å | the cell's energy in eV above its own minimum, of Cu_Si(+1) | of Cu_Si(0). Brackets mark a point that the curve leaves out, as one charge's electrons are changing their state there or before it, and a dash one that wasn't obtained.", "points": ["-2.35 | -3.08 | 2.592 | –", "-1.71 | -2.24 | 1.394 | –", "-1.12 | -1.46 | 0.597 | –", "-0.54 | -0.71 | 0.141 | (0.991)", "0.00 | 0.00 | 0.000 | 0.517", "0.25 | 0.33 | 0.030 | 0.299", "0.50 | 0.65 | 0.120 | 0.135", "0.75 | 0.98 | 0.267 | 0.034", "1.00 | 1.31 | 0.467 | 0.000", "1.51 | 1.97 | (0.909) | 0.147", "2.02 | 2.64 | – | 0.607", "2.54 | 3.32 | – | 1.403", "3.08 | 4.03 | – | 2.598"]}, "host_crystal": {"primitive_cell_Å": ["0.0000 0.0000 4.8559", "4.4423 2.7505 0.0000", "-4.4423 2.7505 0.0000"], "supercell_matrix": [[-2, 2, 1], [-2, -2, -1], [0, -2, 1]], "nearest_image_Å": 13.5, "means_over_directions_in_r²SCAN": {"optical_permittivity": 3.21, "static_permittivity": 5.98, "mean_longitudinal_optical_phonon_meV": 130}, "masses_of_one_band_and_valley_in_HSE06": {"electron": {"density_of_states": 0.46, "harmonic_mean": 0.46}, "hole": {"density_of_states": 2.3, "harmonic_mean": 2.3}}}, "notes_on_the_results": {"notes_with_values_in_HSE06_unless_they_name_another_method": ["In r²SCAN the level lies outside the gap, so one of the two charges would give up its carrier to a band."]}, "run_times": ["HSE06 relaxation and search for lower electronic states in our DFT code, 3 runs (160 atoms): 32 to 39 s each on one H100.", "HSE06 in our DFT code: both charges' relaxations, the points of both curves, and the searches for lower electronic states (160 atoms): 210 s on one H100.", "HSE06 relaxation of the perfect supercell, and band edges in the primitive cell, in our DFT code (160 atoms): 15 s on one H200.", "HSE06 electron–phonon couplings with the band edges in our DFT code (160 atoms): 164 s on one H100.", "DD-r²SCAN in our DFT code: both charges' relaxations, the points of both curves, and the searches for lower electronic states (160 atoms): 388 s on one H100.", "DD-r²SCAN relaxation of the perfect supercell, and band edges in the primitive cell, in our DFT code (160 atoms): 26 s on one H200.", "HISS in our DFT code: both charges' relaxations, the points of both curves, and the searches for lower electronic states (160 atoms): 290 s on one H100.", "HISS relaxation of the perfect supercell, and band edges in the primitive cell, in our DFT code (160 atoms): 36 s on one H200.", "r²SCAN in our DFT code: both charges' relaxations, the points of both curves, and the searches for lower electronic states (160 atoms): 800 s on 32 vCPUs (AMD EPYC 9755).", "r²SCAN relaxation of the perfect supercell, and band edges in the primitive cell, in our DFT code (160 atoms): 18 s on 32 vCPUs (AMD EPYC)."]}